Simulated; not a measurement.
{"property": "hyperfine couplings of a paramagnetic defect, as ESR and ENDOR would see them", "host": "Hf₀.₅Zr₀.₅O₂ in hafnia's polar orthorhombic form, with Hf and Zr in alternate (001) planes", "formula": "HfZrO4", "defect": "Al on a site of Zr next to Si on a site of Hf", "symbol": "Al_Zr–Si_Hf", "charge": 0, "spin_S": "1/2", "method": "Every coupling is calculated by DFT, and not measured, in the plane-wave PAW program VASP 6.6.1 (a patched build), with the tensors as in Szász, Hornos, Marsman and Gali (Phys. Rev. B 88, 075202). Each is under its method's name: the screened hybrid HSE06; DD-PBE0, an unscreened hybrid with a share of 1/ε∞ = 0.205 of exact exchange (with ε∞ from r²SCAN in our DFT code); the meta-GGA r²SCAN; or the GGA PBEsol. With less exact exchange a trapped carrier tends to spread further. The cell has 144 sites, on r²SCAN's lattice from our DFT code, with the Γ point alone, a cutoff of 400 eV and the PAW files Al_GW, Hf_sv, O, Si_GW and Zr_sv_GW. The starting structure and the spin came from an earlier search over sites, shapes and spins, in r²SCAN and HSE06 in our DFT code. HSE06 relaxed it at that spin, aiming at forces under 0.05 eV/Å. Each method was then made self-consistent at that one structure and spin, from HSE06's orbitals. The contact term includes VASP's perturbative term for the core's polarisation at O, which VASP finds with a GGA's potential in every method. It leaves out the frozen core's polarisation at Al, Hf, Si and Zr. No quadrupole coupling is given for Hf, as the field gradient there depends too much on the PAW file or on spin–orbit coupling. The calculation is scalar-relativistic, with no spin–orbit coupling, and so has no g shift and no orbital term. It has no vibrations either. Nuclear spins, moments and abundances are from EasySpin's table, after Stone (IAEA INDC(NDS)-0658 and 0650).", "lab_check": "For nuclei other than transition-metal guests' own, the method passed its check against 73 measured couplings of 45 centres: HSE06's median error in a coupling's size was 7%, with 65 within 30%. DD-PBE0's was 7%, r²SCAN's 10% and PBEsol's 19%. HSE06's median error in 16 measured quadrupole couplings' sizes was 8%, and 58 of 71 centres had the point group of their source's model. Signs weren't checked, and many of the measured values were read from abstracts or from others' tables. Another 8 measured centres have no finished calculation.", "known_error": "In tests in HSE06 on a few centres, the largest coupling of the atom with the most spin changed by up to 7% in a cell twice as large (5 centres, in SiC, AlN, Si₃N₄ and HfO₂), by up to 3% with a higher cutoff and finer grids (9 centres), and by under 1% when relaxed further (10). In the first two of those tests, weaker couplings changed by up to 11% and 6%. All of those were at the Γ point. For five more centres in smaller cells of InGaZnO₄, In₂O₃ and ZnO, three of them at a mean-value point, the higher cutoff and finer grids changed none by over 4%. In narrower gaps the spin reaches further, and the errors are larger: for Se⁺ in Si, in PBEsol, 512 sites on a mesh changed the nearest Si's coupling by about 20%, and a weaker one by over a factor of two. Each PAW file was tested on a few small radicals or free ions, against all-electron X2C in PySCF in the same functional, with the coupling's operator by our own code. Each isotope below has VASP's error in a for the worst test with s-like spin, and for the worst with pure p or d spin, whose a comes from polarisation alone, where there was such a test. Those errors are percentages of the all-electron HSE06 value, and a positive one lies on the side away from zero. With p or d spin, much of r²SCAN's and PBEsol's difference from HSE06 in a is this error in the core's treatment, so b and the atoms' spins compare the functionals more fairly. The field gradients weren't tested in that way. Quadrupole couplings of B, Zn, Ga, Ge and In may be somewhat off. Searching 61 defects again, with three times the random moves, found a lower state at 7 of their 183 stable charges (4%).", "definitions": "Couplings are for H = S·A·I, with the state's whole spin S, and include the sign of the isotope's magnetic moment. The isotropic part a is the contact term. The axial part b is half of the dipolar principal value of largest size, so an axial tensor has a + 2b along its axis and a − b across it. At g = 2, 28.0 MHz splits a line by 1 mT. Vzz is the electric field gradient's principal value of largest size, and η is |Vxx − Vyy|/|Vzz|. In the methods other than HSE06, b and Vzz are from the principal values whose axes lie nearest to HSE06's. An atom's spin is the net spin, in electrons, of all the space that is nearer to it than to any other atom, so a vacancy's is shared among its neighbours. The parts by angular momentum are those within its PAW sphere, which misses much of a diffuse orbital and can take in some of a neighbour's. Places are in Å from the defect's middle. They and the axes are in the Cartesian frame of the primitive cell below. A small v is a vacancy.", "notes": ["The search met a lower state, at this charge or another, in which the host had rearranged further or another defect had formed. That state wasn't taken as a start.", "The quadrupole coupling of Al may be somewhat too small, through its PAW file.", "A small a of Zr is rough, and wasn't used in finding the point group. The couplings were calculated with VASP's fine grid doubled. "], "structure_in_HSE06": {"in_words": "One Al lies on a 7-fold site of Zr, with 6 O at 1.91 to 2.12 Å. One Si lies 0.44 Å from a 7-fold site of Hf, with 6 O at 1.74 to 1.86 Å. Those two atoms are 4.30 Å apart.", "atoms_as_element_x_y_z_spin": ["Al -1.75 -0.12 1.23 0.00", "Si 1.75 0.12 -1.23 -0.01", "O 0.45 1.10 -0.61 0.00", "O 0.82 -1.12 -2.11 0.74", "O 1.92 -0.90 0.26 0.00", "O 2.82 1.22 -0.25 0.00", "O 2.27 1.21 -2.61 0.00", "O 3.04 -0.97 -2.03 0.23", "O -2.16 -1.02 2.87 0.00", "O -0.75 -1.53 0.43 0.00", "O -2.37 1.16 -0.13 0.00", "O -3.30 -1.04 0.40 0.00", "O -0.31 0.93 2.12 0.00", "O -2.86 1.31 2.35 0.00"]}, "spin_on_all_atoms_by_element": {"HSE06": {"Al": 0.0, "Hf": 0.0, "O": 1.02, "Si": -0.01, "Zr": -0.01}, "DD-PBE0": {"Al": 0.0, "Hf": 0.0, "O": 1.02, "Si": -0.01, "Zr": -0.01}, "r²SCAN": {"Al": 0.0, "Hf": -0.01, "O": 1.03, "Si": -0.01, "Zr": -0.01}, "PBEsol": {"Al": 0.0, "Hf": 0.0, "O": 1.02, "Si": -0.01, "Zr": -0.01}}, "isotopes": {"²⁹Si": {"I": "1/2", "γ/2π_MHz/T": -8.465, "natural_abundance_percent": 4.6832, "tests_on_radicals": {"with s-like spin": {"all_electron_a_in_HSE06_MHz": -416, "VASP's_error_percent": {"HSE06": 1, "r²SCAN": -5, "PBEsol": 2}}, "with pure p spin": {"all_electron_a_in_HSE06_MHz": -145, "VASP's_error_percent": {"HSE06": 3, "r²SCAN": -15, "PBEsol": 8}}, "VASP's_error_in_b_in_HSE06_percent": -1}}, "²⁷Al": {"I": "5/2", "γ/2π_MHz/T": 11.103, "Q_barn": 0.1466, "natural_abundance_percent": 100.0, "tests_on_radicals": {"with s-like spin": {"all_electron_a_in_HSE06_MHz": 640, "VASP's_error_percent": {"HSE06": -1, "r²SCAN": -5, "PBEsol": 0}}, "with pure p spin": {"all_electron_a_in_HSE06_MHz": -118, "VASP's_error_percent": {"HSE06": 4, "r²SCAN": 11, "PBEsol": -4}}, "VASP's_error_in_b_in_HSE06_percent": 0}}, "¹⁷O": {"I": "5/2", "γ/2π_MHz/T": -5.774, "Q_barn": -0.0256, "natural_abundance_percent": 0.038, "tests_on_radicals": {"with s-like spin": {"all_electron_a_in_HSE06_MHz": -275, "VASP's_error_percent": {"HSE06": 3, "r²SCAN": 15, "PBEsol": 6}}, "with pure p spin": {"all_electron_a_in_HSE06_MHz": -58.8, "VASP's_error_percent": {"HSE06": 5, "r²SCAN": 69, "PBEsol": 19}}, "VASP's_error_in_b_in_HSE06_percent": 2}}, "¹⁷⁷Hf": {"I": "7/2", "γ/2π_MHz/T": 1.728, "Q_barn": 3.37, "natural_abundance_percent": 18.6, "tests_on_radicals": {"with pure d spin": "none", "with s-like spin": {"all_electron_a_in_HSE06_MHz": 511, "VASP's_error_percent": {"HSE06": 10, "r²SCAN": 10, "PBEsol": 12}}, "VASP's_error_in_b_in_HSE06_percent": -7}}, "⁹¹Zr": {"I": "5/2", "γ/2π_MHz/T": -3.975, "Q_barn": -0.176, "natural_abundance_percent": 11.22, "tests_on_radicals": {"with pure d spin": {"all_electron_a_in_HSE06_MHz": 241, "VASP's_error_percent": {"HSE06": 16, "r²SCAN": 58}}, "with s-like spin": {"all_electron_a_in_HSE06_MHz": -255, "VASP's_error_percent": {"HSE06": -12, "r²SCAN": -9, "PBEsol": -10}}, "VASP's_error_in_b_in_HSE06_percent": 0}}}, "about_the_shells": "No symmetry was imposed on the runs. The approximate point group has those of the crystal's operations that keep the nearby atoms within 0.07 Å (0.2 Å in a flexible network, if its bonds match), and the main spins and their couplings within 15%, in HSE06 or on a mesh if one was run. Spins and tensors are averaged over it, since the supercell and its k-point often have less symmetry than the defect. Where they split like nuclei by more than that, the group found is too low. A shell is the nuclei of one element that lie about as far from the defect's middle and whose principal values match within about 5% of the largest, by symmetry or by chance. Its values are their mean, and its place, neighbours and axis are those of one of them. Only the defect's own atoms, those with the most spin and the most strongly coupled are given, and none that lies nearly as close to the defect's image in the next cell. The values are for one frozen structure, whose spin can be gathered on fewer atoms than ESR finds. A real centre that hops or tunnels between like distortions shows their average, and one on another of the host's sites may differ.", "approximate_point_group": "C1", "shells": [{"nucleus": "²⁹Si", "count": 1, "role": "the defect's own", "place_Å": "1.75 0.12 -1.23", "from_the_nearest_atom_with_the_most_spin_Å": 1.79, "neighbours": "6 O at 1.74 to 1.86 Å", "spin_on_each_atom": {"HSE06": -0.013, "DD-PBE0": -0.013, "r²SCAN": -0.013, "PBEsol": -0.009}, "spin_in_its_sphere_in_HSE06": {"s": -0.004, "p": -0.007, "d": -0.003}, "isotropic_a_MHz": {"HSE06": 31.3, "DD-PBE0": 30.2, "r²SCAN": 29.3, "PBEsol": 26.1}, "axial_b_MHz": {"HSE06": -0.58, "DD-PBE0": -0.57, "r²SCAN": -0.41, "PBEsol": -0.47}, "principal_values_in_HSE06_MHz": [32.2, 31.6, 30.2], "axis_of_b_in_HSE06": "0.70 0.67 0.24"}, {"nucleus": "²⁷Al", "count": 1, "role": "the defect's own", "place_Å": "-1.75 -0.12 1.23", "from_the_nearest_atom_with_the_most_spin_Å": 4.34, "neighbours": "6 O at 1.91 to 2.12 Å", "spin_on_each_atom": {"HSE06": 0.0, "DD-PBE0": 0.0, "r²SCAN": 0.0, "PBEsol": 0.0}, "isotropic_a_MHz": {"HSE06": -0.2, "DD-PBE0": -0.21, "r²SCAN": -0.32, "PBEsol": -0.45}, "axial_b_MHz": {"HSE06": 0.22, "DD-PBE0": 0.22, "r²SCAN": 0.21, "PBEsol": 0.2}, "principal_values_in_HSE06_MHz": [-0.42, -0.41, 0.24], "axis_of_b_in_HSE06": "-0.56 0.26 0.79", "quadrupole_coupling_eQVzz/h_MHz": {"HSE06": 3.29, "DD-PBE0": 3.28, "r²SCAN": 3.14, "PBEsol": 3.25}, "η_in_HSE06": 0.64}, {"nucleus": "¹⁷O", "count": 1, "role": "the one with the most spin in HSE06", "place_Å": "0.82 -1.12 -2.11", "neighbours": "1 Si at 1.79 Å, 1 Zr at 2.50 Å and 1 Hf at 2.74 Å", "spin_on_each_atom": {"HSE06": 0.736, "DD-PBE0": 0.716, "r²SCAN": 0.683, "PBEsol": 0.597}, "spin_in_its_sphere_in_HSE06": {"s": 0.012, "p": 0.61}, "isotropic_a_MHz": {"HSE06": -50.3, "DD-PBE0": -45.4, "r²SCAN": -90.2, "PBEsol": -28.5}, "core's_part_of_a_in_HSE06_MHz": 98.3, "axial_b_MHz": {"HSE06": -114, "DD-PBE0": -112, "r²SCAN": -107, "PBEsol": -91.4}, "principal_values_in_HSE06_MHz": [-279, 64.4, 64.0], "axis_of_b_in_HSE06": "0.93 -0.36 0.00", "quadrupole_coupling_eQVzz/h_MHz": {"HSE06": -11.3, "DD-PBE0": -10.9, "r²SCAN": -10.2, "PBEsol": -8.24}, "η_in_HSE06": 0.71}, {"nucleus": "¹⁷O", "count": 1, "place_Å": "3.04 -0.97 -2.03", "from_the_nearest_atom_with_the_most_spin_Å": 2.23, "neighbours": "1 Si at 1.86 Å, 1 Hf at 2.10 Å and 1 Zr at 2.25 Å", "spin_on_each_atom": {"HSE06": 0.233, "DD-PBE0": 0.245, "r²SCAN": 0.256, "PBEsol": 0.28}, "spin_in_its_sphere_in_HSE06": {"s": 0.008, "p": 0.204}, "isotropic_a_MHz": {"HSE06": -49.5, "DD-PBE0": -47.0, "r²SCAN": -59.2, "PBEsol": -35.9}, "core's_part_of_a_in_HSE06_MHz": 33.6, "axial_b_MHz": {"HSE06": -39.6, "DD-PBE0": -41.2, "r²SCAN": -42.7, "PBEsol": -44.6}, "principal_values_in_HSE06_MHz": [-129, -10.3, -9.58], "axis_of_b_in_HSE06": "0.94 0.30 0.16", "quadrupole_coupling_eQVzz/h_MHz": {"HSE06": -3.06, "DD-PBE0": -3.12, "r²SCAN": -3.11, "PBEsol": -3.24}, "η_in_HSE06": 0.54}, {"nucleus": "¹⁷O", "count": 1, "place_Å": "-2.05 -1.03 -2.23", "from_the_nearest_atom_with_the_most_spin_Å": 2.87, "neighbours": "2 Hf at 2.00 to 2.21 Å and 1 Zr at 2.14 Å", "spin_on_each_atom": {"HSE06": 0.022, "DD-PBE0": 0.023, "r²SCAN": 0.028, "PBEsol": 0.035}, "spin_in_its_sphere_in_HSE06": {"s": 0.001, "p": 0.02}, "isotropic_a_MHz": {"HSE06": -4.77, "DD-PBE0": -4.52, "r²SCAN": -6.22, "PBEsol": -3.4}, "core's_part_of_a_in_HSE06_MHz": 3.25, "axial_b_MHz": {"HSE06": -4.09, "DD-PBE0": -4.26, "r²SCAN": -5.03, "PBEsol": -5.68}, "principal_values_in_HSE06_MHz": [-13.0, -0.72, -0.64], "axis_of_b_in_HSE06": "0.98 0.17 0.07", "quadrupole_coupling_eQVzz/h_MHz": {"HSE06": 1.66, "DD-PBE0": 1.62, "r²SCAN": 1.51, "PBEsol": 1.41}, "η_in_HSE06": 0.58}, {"nucleus": "¹⁷⁷Hf", "count": 1, "place_Å": "4.04 -2.71 -1.46", "from_the_nearest_atom_with_the_most_spin_Å": 3.66, "neighbours": "7 O at 2.09 to 2.25 Å", "spin_on_each_atom": {"HSE06": -0.001, "DD-PBE0": -0.001, "r²SCAN": -0.001, "PBEsol": -0.001}, "spin_in_its_sphere_in_HSE06": {"d": -0.001}, "isotropic_a_MHz": {"HSE06": -7.25, "DD-PBE0": -7.38, "r²SCAN": -8.89, "PBEsol": -8.69}, "axial_b_MHz": {"HSE06": 0.23, "DD-PBE0": 0.23, "r²SCAN": 0.21, "PBEsol": 0.18}, "principal_values_in_HSE06_MHz": [-7.62, -7.33, -6.79], "axis_of_b_in_HSE06": "0.45 0.89 0.04"}, {"nucleus": "¹⁷⁷Hf", "count": 1, "place_Å": "-1.31 -2.62 -1.26", "from_the_nearest_atom_with_the_most_spin_Å": 2.74, "neighbours": "7 O at 2.00 to 2.74 Å", "spin_on_each_atom": {"HSE06": -0.002, "DD-PBE0": -0.002, "r²SCAN": -0.003, "PBEsol": -0.002}, "spin_in_its_sphere_in_HSE06": {"d": -0.002}, "isotropic_a_MHz": {"HSE06": -4.9, "DD-PBE0": -4.88, "r²SCAN": -5.21, "PBEsol": -4.78}, "axial_b_MHz": {"HSE06": 0.16, "DD-PBE0": 0.17, "r²SCAN": 0.15, "PBEsol": 0.15}, "principal_values_in_HSE06_MHz": [-5.14, -4.99, -4.58], "axis_of_b_in_HSE06": "0.83 -0.08 -0.56"}, {"nucleus": "⁹¹Zr", "count": 1, "place_Å": "3.68 -0.01 -3.97", "from_the_nearest_atom_with_the_most_spin_Å": 3.58, "neighbours": "7 O at 2.03 to 2.33 Å", "spin_on_each_atom": {"HSE06": -0.002, "DD-PBE0": -0.001, "r²SCAN": -0.002, "PBEsol": -0.001}, "spin_in_its_sphere_in_HSE06": {"s": -0.001, "d": -0.001}, "isotropic_a_MHz": {"HSE06": 2.82, "DD-PBE0": 2.85, "r²SCAN": 3.03, "PBEsol": 3.89}, "axial_b_MHz": {"HSE06": -0.23, "DD-PBE0": -0.24, "r²SCAN": -0.26, "PBEsol": -0.28}, "principal_values_in_HSE06_MHz": [3.19, 2.9, 2.36], "axis_of_b_in_HSE06": "0.21 -0.26 0.94", "quadrupole_coupling_eQVzz/h_MHz": {"HSE06": -33.5, "DD-PBE0": -33.6, "r²SCAN": -33.0, "PBEsol": -33.7}, "η_in_HSE06": 0.87}], "agreement_between_methods": {"about": "Each is against HSE06. The overlap is 1 − Σ|s − s′|/Σ(|s| + |s′|) over all atoms, and is 1 where their spins are the same. The counts and the mean are over the shells above that have a principal value of 5 MHz or more in HSE06, and the mean is of the changes' sizes, in the principal value whose axis lies nearest to that of HSE06's largest. DD-PBE0 has nearly HSE06's share of exact exchange in this host, so their agreement is little test.", "DD-PBE0": {"overlap_of_the_atoms'_spins": 0.98, "shells_with_the_same_sign_of_a": "6 of 6", "same_strongest_shell": true, "mean_change_in_the_largest_principal_value_percent": 2}, "r²SCAN": {"overlap_of_the_atoms'_spins": 0.95, "shells_with_the_same_sign_of_a": "6 of 6", "same_strongest_shell": true, "mean_change_in_the_largest_principal_value_percent": 14}, "PBEsol": {"overlap_of_the_atoms'_spins": 0.87, "shells_with_the_same_sign_of_a": "6 of 6", "same_strongest_shell": true, "mean_change_in_the_largest_principal_value_percent": 13}}, "host_crystal": {"space_group": "Pc", "primitive_cell_Å": ["0.0000 5.0511 0.0000", "-0.0077 0.0000 5.0781", "5.2654 0.0000 -0.0080"], "supercell_matrix": [[-2, 1, -1], [1, -2, -1], [-1, -2, 1]], "nearest_image_Å": 12.5}, "run_times": ["a rough start in PBEsol or PBEsol+U, an HSE06 relaxation, and the couplings in HSE06 and then in the three other methods, in VASP (144 atoms): 10,085 s on 16 vCPUs (AMD EPYC)."]}